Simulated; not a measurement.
{"formula": "Y4S3", "space_group": "C2/m", "property": "relaxed structure and formation energy", "method": {"name": "r²SCAN", "program": "dft", "known_error": "On compounds other than oxides and halides in our tests, it missed measured formation enthalpies by 0.06 eV per atom and volumes by 1.6% on average. Its competing phases and elements may have used one too. Put on one zero, their energies agreed within 0.13 meV per atom in nine of ten, but about one magnetic run in fifty ended in another state."}, "notes": ["A learned potential took the relaxation's first steps, and DFT finished it. No distortion of lower symmetry was looked for, except any that an order of spins or orbitals brings, so the crystal may be unstable against one.", "The hull is built from a list of measured and predicted phases of these elements, in the same method. Most of those were relaxed by a learned potential and then loosely by DFT, which in a few left the potential's cell as it was.", "In our tests the cohesive energies of 22 transition metals missed by 0.4 eV per atom on average, and a compound carries its elements' errors in proportion.", "The states at the Fermi level are averaged over about 0.1 eV.", "A label such as Y1 counts that element's sites, in the structure's order.", "The formation energy is relative to hcp Y (ferromagnetic in r²SCAN, unlike the real metal; the moments lower that metal by about 40 meV per Y atom) and orthorhombic S₈."], "values": {"formation_energy_eV_per_atom": -1.949, "energy_above_hull_meV_per_atom": 1, "cohesive_energy_eV_per_atom": 5.57, "band_gap_eV": 0.0, "states_at_fermi_level_per_eV_per_atom": 0.45, "unenhanced_sommerfeld_coefficient_mJ_per_K2_per_mol_of_atoms": 1.07, "density_g_per_cm3": 4.59, "volume_Å3_per_atom": 23.33, "magnetic_order": "none", "dimensions_of_bonding": 3, "is_polar": false, "nearest_neighbours_Å": {"Y–S": 2.71}, "neighbours": {"Y1": "4 S at 2.73 Å [YS₄, with angles of 89, 90 and 179°]", "Y2": "5 S (1 at 2.71, 2 at 2.74 and 2 at 2.75 Å) [YS₅ square pyramid]", "S1": "6 Y (2 at 2.73 and 4 at 2.75 Å)", "S2": "6 Y (1 at 2.71, 3 at 2.73 and 2 at 2.74 Å)"}, "shortest_distances_of_other_pairs_Å": {"Y–Y": 3.85}, "lowest_mixture_of_other_formulas": [{"formula": "Y6S5", "space_group": "C2/m", "share_of_atoms": 0.943, "formation_energy_eV_per_atom": -2.068, "structure_is_from": "Alexandria"}, {"formula": "Y", "share_of_atoms": 0.057}], "energy_above_that_mixture_meV_per_atom": 1}, "structure": {"cell": {"a": 12.848, "b": 3.863, "c": 6.693, "beta": 100.49}, "sites": [["Y", "4i", 0.1249, 0, 0.3764], ["Y", "4i", 0.3745, 0, 0.1263], ["S", "2a", 0, 0, 0], ["S", "4i", 0.252, 0, 0.7515]], "relaxed_in": "r²SCAN", "before_relaxation": {"source": "a guess, made by putting other elements into another crystal's structure, and relaxing or resizing it with learned potentials", "space_group": "C2/m", "cell": {"a": 12.916, "b": 3.864, "c": 6.736, "beta": 100.29}, "sites": [["Y", "4i", 0.1195, 0, 0.382], ["Y", "4i", 0.3768, 0, 0.1356], ["S", "2a", 0, 0, 0], ["S", "4i", 0.2549, 0, 0.7512]]}}, "notes_on_the_results": {"notes": ["Through its 4 S, Y1 shares edges with 5 Y, and corners with 10 Y (Y–S–Y 89 to 180°). Through its 5 S, Y2 shares edges with 8 Y, and corners with 9 Y (Y–S–Y 89 to 180°).", "Another structure of this formula, one from Alexandria in space group R-3m, lies 18 meV per atom above the crystal.", "The relaxed crystal is itself among the listed phases, one built by analogy with a form of Dy₂Y₂S₃.", "No lower state came from starting with parallel or opposed spins."]}, "run_times": {"relaxation_and_ground_state": ["The learned potential PET-MAD, first guess at the structure, which DFT may not use (7 atoms): 10 s on 4 vCPUs (Intel Xeon).", "r²SCAN single point, 9 runs (7 atoms): from 10 s (216 k-points, light settings) to 29 s (216 k-points, spin-polarised, light settings) on 4 vCPUs (AMD EPYC), summing to 2.4 min.", "r²SCAN single point, 5 runs: from 9 s (7 atoms, 588 k-points) to 17 s (14 atoms, 120 k-points, spin-polarised, light settings) on 16 vCPUs (AMD EPYC), summing to 65 s.", "r²SCAN relaxation (7 atoms, 240 k-points, 5 steps): 9 s on 16 vCPUs (AMD EPYC).", "r²SCAN single point with band energies (7 atoms, 270 k-points, bands at 348 k-points): 9 s on 16 vCPUs (AMD EPYC).", "Together these used 32 vCPU-minutes."]}}